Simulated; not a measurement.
{"fragment": "SiHI2", "formula": "SiHI2", "covered_by": "acac*, 5 in the cell, or 3.4 a nm²", "abbreviations": {"acac": "acetylacetonate, C5H7O2"}, "face": "CoSi₂(111)", "about": "Part of a network of reactions for the thermal atomic layer deposition of CoSi2 on itself. The slab was cut from the crystal at rev-vdW-DF2's lattice (a = 5.349 Å), and is 10.7 Å thick, with its lowest 50% of atoms held and Si outermost. In rev-vdW-DF2 it had the lowest surface energy of 18 endings of 9 low-index faces that aren't polar, each in its smallest cell, at chemical potentials midway between those of the film's equilibria with its two neighbouring solids. In rev-vdW-DF2's tests of this slab with Cl, CO and an adatom, a finer k-mesh than the energies' moved an energy of adsorption by up to 0.02 eV (1.6%), a wider cell (where the site was the same) by 0.01 eV (1.2%), and more held layers by 0.09 eV (7.5%), where the percentages are of those energies' mean size.", "method": "Plane-wave PAW DFT in our DFT code. rev-vdW-DF2 made the structures and vibrations, from starts that learned potentials proposed, and r²SCAN+rVV10, optB88-vdW and RPBE are single points on those structures. optB88-vdW is close kin to rev-vdW-DF2, so their agreement shows little. RPBE has no dispersion, so it binds large fragments too weakly, to the slab and to each other. A star marks what is adsorbed. Energies are electronic, with no zero-point energy unless they say so. PET-MAD ran with D3 dispersion. The slab is Co48Si96, with its lowest 72 atoms held, in a cell of 1.49 nm² by 30 Å, with a dipole correction. Its k-mesh is 2×2 shifted for structures and 3×3 shifted for energies, which are extrapolated from a Gaussian smearing of 0.2 eV. Each energy had a search for lower electronic states. rev-vdW-DF2's also tested for a magnet, and the other methods have spin only where it found one. In a bond or a structure the slab's atoms are marked (s) and the layer's (l), and z is from the slab's highest atom under the layer alone. Atoms count as bonded within 1.22 times the sum of their covalent radii plus 0.1 Å, and hollows of different stacking aren't told apart. Wavenumbers are with the slab held still, so by the reduced mass the stretch of a bond to one of its atoms is too low, by up to about half where that atom is much the lighter. The layer is held still too, so the stretch of a heavy atom's bond to one of its light atoms can be several times too low. The layer's copies are spectators, and whatever the equation names is added to them. Every structure has that same count, which stay whole on the slab but are arranged anew, and its energy is taken against the layer alone, as its own search arranged it, which needn't be the lowest way. What is added can squeeze the spectators into the rest of a small cell, which can cost more than on a wide face at this coverage. Only a metal atom that is added, bare or in a complex, may bond to spectators, and not if one of its ligands is their like. Any other bond to one counts as another species, and so as another step. Whether such a layer would form, or last at a process's temperature, isn't tested here.", "the_layer_alone_in_rev-vdW-DF2": {"copies_by_their_bonds": {"O to 1 Si (×2)": 5}}, "known_errors": ["Against 9 binding energies of H, O and small molecules on Ru, Rh and Ir, derived from measurements, the mean absolute error was 0.33 eV (29% of the mean size) in rev-vdW-DF2, 0.49 (43%) in r²SCAN+rVV10, 0.33 (29%) in optB88-vdW and 0.29 (25%) in RPBE. In rev-vdW-DF2, all of them were too strong. RPBE's error is mostly that of NH₃ and two alkanes, which it binds too weakly or not at all. In rev-vdW-DF2, 7 differences between them of over 0.2 eV (0.61 on average) were 25% off, and 100% had the right sign. So rev-vdW-DF2 missed our pass mark (0.2 eV and 25%, with differences under 50% off and 85% right in sign). Trends between faces are barely tested. No measured case had a halogen, a precursor or a large ligand, or was on Mo or a compound.", "That check is of clean faces. Among spectators only two values were checked, water's binding among O on Ru and CO's barrier to burning among O on Rh (with 0.44 of a layer, against the measured 0.5), and the mean absolute error was 0.18 eV (20% of the mean size) in rev-vdW-DF2, 0.33 (37%) in r²SCAN+rVV10, 0.18 (21%) in optB88-vdW and 0.27 (30%) in RPBE. These are too few for a pass.", "A lower arrangement may exist. A fragment that is no step's reactant has seldom had such a start.", "Of 161 random states and tops on covered faces, a search twice as long from another seed found one lower by over 0.1 eV for 29 (18%), by 1.12 eV at most, and only a higher one for 25. It found one for 1 of the 2 that had none.", "In 14 random cases with no spin in the narrower cells, VASP's r²SCAN+rVV10 gave the saddles' heights over their two ends within 0.008 eV of this program's on average (1.0% of their mean size), and 0.04 eV at worst."], "search": "The learned potential PET-MAD relaxed 68 starts, and then 32 changes to the lowest. Some were set aside, as it bonded to a spectator (7 starts); it broke up (5 starts); two spectators came within bonding distance (3 starts); a spectator rose out of contact with the slab (1 start). Another learned potential relaxed the lowest again. DFT relaxed 4 of the proposed structures.", "reaction": "2 HI(g) + SiH4(g) → SiHI2* + 2.5 H2(g)", "its_energy_eV": {"covered": {"r²SCAN+rVV10": -2.47, "optB88-vdW": -2.16, "RPBE": 0.16, "signs": "differ, but only by RPBE's"}, "clean": {"rev-vdW-DF2": -2.69, "r²SCAN+rVV10": -2.85, "optB88-vdW": -2.69, "RPBE": -1.65}}, "rise_from_the_clean_face_eV": {"rev-vdW-DF2": 0.55, "r²SCAN+rVV10": 0.39, "optB88-vdW": 0.53, "RPBE": 1.81, "range": "1.42 eV, 173% of their mean size (0.16 eV without RPBE)", "signs": "agree"}, "in_rev-vdW-DF2": {"bonded": "Si to 1 Co and 2 Si", "bonded_on_the_clean_face": "Si to 1 Co and 2 Si", "bonds_to_the_slab_Å": {"Si2–Co(s)": [2.26], "Si2–Si(s)": [2.6, 2.67]}, "own_bonds_Å": {"I1–Si2": 2.65, "Si2–H3": 1.48, "Si2–I4": 2.67}, "bader_charge_e": -0.43, "bader_charges_e": {"I1": -0.48, "Si2": 1.18, "H3": -0.64, "I4": -0.48}, "work_function_eV": {"the_layer_alone": 2.62, "with_it": 3.02}, "wavenumbers_cm-1": "40 58 66 72 78 105 209 222 319 589 717 2275", "to_the_nearest_spectators_Å": ["I4–H(l) 2.81", "I1–H(l) 2.83", "I1–H(l) 2.91"], "structure_Å": "I1 0.00 0.00 3.55; Si2 1.37 -1.07 1.55; H3 0.65 -2.36 1.65; I4 3.26 -1.94 3.22; Co(s) 1.89 -0.30 -0.51; Si(s) -0.41 -0.27 -0.18; Si(s) 3.04 -2.28 -0.13; H(l) 2.96 -4.51 4.31; H(l) -2.42 -1.11 2.59; H(l) -2.51 1.37 4.06"}, "notes": ["Some of the clean face's values are from a cell of another width."], "doubts": ["Some of these results are doubtful; see the notes after them."], "notes_on_the_results": {"doubts": ["SiHI2* has a pose 0.29 eV lower in rev-vdW-DF2 that counts as broken, though its Si–I distance is only 3.29 Å, so its energy depends on where a bond is taken to end.", "In rev-vdW-DF2 1 of 4 starts of SiHI2* didn't stay as they were. The lowest of those became SiHI* + I*, 0.29 eV below the given state, which may be short-lived.", "In rev-vdW-DF2 2 of 6 starts of SiHI2* on the clean face didn't stay as they were. The lowest of those became SiHI* + I*, 0.36 eV below the given state, which may be short-lived."]}, "run_times": ["a search for a fragment's layers with the learned potential PET-MAD (270 atoms): 12,859 s on 16 vCPUs (AMD EPYC).", "anneals by molecular dynamics, and relaxations with a learned potential, and not DFT (214 atoms): 112 s on one shared H100.", "relaxations with a learned potential, and not DFT, 2 runs (214 to 218 atoms): 5 to 6 s each on one shared H100.", "rev-vdW-DF2 relaxation of a slab in our DFT code, 8 runs (214 to 218 atoms): 295 to 1,266 s each on 16 vCPUs (AMD EPYC, Intel Xeon).", "rev-vdW-DF2 single point on a slab in our DFT code, with a search for lower electronic states, 3 runs (214 to 218 atoms): 293 to 589 s each on 32 vCPUs (AMD EPYC).", "a search for a fragment's poses with the learned potential PET-MAD (148 atoms): 778 s on 16 vCPUs (AMD EPYC).", "a search for a fragment's poses among spectators with the learned potential PET-MAD (218 atoms): 1,800 s on 16 vCPUs (AMD EPYC).", "r²SCAN+rVV10 single point on a slab in our DFT code, with a search for lower electronic states, 2 runs (214 to 218 atoms): 353 to 505 s each on 32 vCPUs (Intel Xeon).", "optB88-vdW single point on a slab in our DFT code, with a search for lower electronic states, 2 runs (214 to 218 atoms): 54 to 65 s each on 32 vCPUs (AMD EPYC).", "RPBE single point on a slab in our DFT code, with a search for lower electronic states, 2 runs (214 to 218 atoms): 63 to 84 s each on 32 vCPUs (AMD EPYC).", "rev-vdW-DF2 single point on a slab in our DFT code, with a search for lower electronic states (214 atoms): 122 s on 16 vCPUs (Intel Xeon).", "rev-vdW-DF2 force constants of an adsorbate by finite differences in our DFT code (218 atoms): 2,608 s on 16 vCPUs (Intel Xeon)."]}